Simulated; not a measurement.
{"formula": "Ni2GaGe", "space_group": "P2_1", "property": "electric field gradients and quadrupole couplings", "method": {"name": "r²SCAN", "program": "our DFT code", "known_error": "In our tests on 74 crystals, 83 quadrupole couplings of various elements lay typically 10% from the measured ones, and within 25% four times in five, though small ones can be far off."}, "notes": ["The gradients are for atoms at rest. Vzz is the tensor's principal value of largest size. A coupling is the size of eQVzz/h, for the isotope's tabulated quadrupole moment Q (Stone, IAEA, INDC(NDS)-0833, 2021). A site's number counts its element's sites in the structure's order."], "caution": "Some of these results are doubtful; see the notes after them.", "structure": {"cell": {"a": 4.613, "b": 4.629, "c": 4.64, "beta": 91.53}, "sites": [["Ni", "2a", 0.1044, 0, 0.1481], ["Ni", "2a", 0.3879, 0.7817, 0.6359], ["Ga", "2a", 0.41, 0.2956, 0.8489], ["Ge", "2a", 0.0969, 0.4828, 0.3372]], "relaxed_in": "r²SCAN", "starting_structure": "a calculated one, made by putting other elements into a structure from the Materials Project or the Crystallography Open Database and relaxing it with the learned potential PET-OMat"}, "values": {"sites": {"Ni1": {"Vzz_1e21_V_per_m2": -1.4, "asymmetry": 0.41, "isotope": "61Ni", "quadrupole_coupling_size_MHz": 5.49, "highest_NQR_line_MHz": 2.82}, "Ni2": {"Vzz_1e21_V_per_m2": -1.62, "asymmetry": 0.9, "isotope": "61Ni", "quadrupole_coupling_size_MHz": 6.35, "highest_NQR_line_MHz": 3.58}, "Ga": {"Vzz_1e21_V_per_m2": -5.04, "asymmetry": 0.12, "Vzz_axis": "towards a neighbouring Ni", "isotope": "69Ga", "quadrupole_coupling_size_MHz": 20.8, "highest_NQR_line_MHz": 10.4}, "Ge": {"Vzz_1e21_V_per_m2": -7.22, "asymmetry": 0.18, "isotope": "73Ge", "quadrupole_coupling_size_MHz": 34.2, "highest_NQR_line_MHz": 5.69}}}, "ground_state": {"method": "r²SCAN", "program": "our DFT code", "energy_above_hull_meV_per_atom": 61, "magnetic_order": "none"}, "notes_on_the_results": {"notes": ["Among the atoms of Ga, Vzz lies along 2 different directions.", "By Löwdin's projections, Ga's p orbital along the axis of Vzz holds 0.89 electrons, and the two across it 0.77 each on average. These counts move charge from anions to cations, so they compare only between sites with like neighbours, and to about 0.03 electron. In our tests an imbalance of under 0.2 electron followed the gradient poorly.", "The gradient at Ni1 and Ni2 is less sure than the known error says. In our repeats of gradients over 0.3 × 10²¹ V/m² that passed our other checks, our DFT code's and VASP's sizes differed by over a quarter at 17 of 48 sites of Ni and 12 of 44 of Ir, against 4% of all others.", "At Ni1, Ni2 and Ge, a coarser mesh of k-points may change the gradient by up to a quarter, or by 0.04 × 10²¹ V/m² where it is small.", "Where the asymmetry is near 1, Vzz's sign and axis say little."]}, "run_times": {"this_property": ["Our DFT code, r²SCAN single point with electric field gradients, 2 runs (8 atoms): 40 s (1,800 k-points) and 75 s (3,888 k-points) on 16 vCPUs (AMD EPYC).", "Our DFT code, r²SCAN single point (8 atoms, 896 k-points): 33 s on 16 vCPUs (AMD EPYC).", "Together these used 39 vCPU-minutes."]}}